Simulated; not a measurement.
{"material": "amorphous Zr₅₇Mg₂₉La₁₄ oxide", "nominal_atomic_percent": {"La": 5.3, "Mg": 10.98, "O": 62.12, "Zr": 21.59}, "how_its_cells_were_made": "The learned potential PET-MAD-S 1.6 cooled 6 melts of about 100 atoms (starting temperature 3600 to 4200 K) at 80 to 93 K/ps, with its pressure corrected to DFT's, to 45% of their starting temperature, and then to 300 K in a few ps. VASP, in r²SCAN+rVV10 without spin, then relaxed each glass's atoms and volume at 0 K. Springs kept the hot anions from pairing. So fast a quench leaves more disorder than a real glass has, and the composition may really crystallise or unmix.", "cell": "Number 6 of 6. One cell's values scatter about the glass's.", "atoms_in_the_cell": {"La": 6, "Mg": 11, "O": 62, "Zr": 21}, "structure": {"method": "A learned potential's quench, last relaxed in r²SCAN+rVV10 by our DFT code.", "cubic_cell_side_angstrom": 10.969, "positions_angstrom": {"La": [[10.15, 10.95, 0.68], [8.48, 7.8, 10.03], [1.38, 2.92, 1.63], [10.88, 2.84, 6.38], [6.88, 4.41, 7.86], [2.06, 8.0, 6.69]], "Mg": [[4.05, 3.2, 10.43], [1.64, 2.67, 9.26], [6.25, 10.27, 0.22], [0.29, 9.04, 9.36], [10.74, 10.05, 6.76], [8.86, 2.2, 2.74], [3.25, 3.4, 6.37], [6.54, 5.4, 10.94], [5.24, 1.17, 8.23], [1.11, 8.24, 1.33], [6.78, 6.96, 2.38]], "O": [[1.47, 10.2, 8.03], [9.15, 7.31, 5.8], [7.03, 8.91, 8.04], [8.77, 2.05, 0.67], [6.06, 8.41, 10.68], [0.31, 1.98, 10.61], [1.26, 9.9, 10.88], [5.96, 5.55, 3.79], [5.18, 6.24, 1.3], [9.46, 10.05, 9.51], [10.68, 8.23, 7.68], [0.21, 6.82, 2.65], [8.34, 9.16, 4.14], [10.93, 9.48, 2.54], [4.22, 10.42, 0.62], [3.63, 8.48, 9.8], [2.89, 10.04, 5.2], [4.23, 7.37, 7.2], [6.24, 0.95, 1.4], [5.72, 8.69, 2.46], [0.54, 6.68, 5.36], [4.06, 10.55, 8.08], [5.81, 3.76, 0.74], [2.98, 8.69, 2.38], [6.01, 6.18, 9.22], [8.6, 6.63, 3.38], [10.67, 4.68, 0.32], [2.35, 4.17, 10.35], [0.16, 4.29, 3.07], [8.03, 9.92, 1.25], [6.92, 6.3, 6.25], [8.05, 6.28, 0.88], [2.38, 0.79, 2.81], [5.57, 2.86, 9.21], [8.85, 6.08, 8.53], [5.77, 8.39, 5.15], [7.88, 3.93, 10.05], [6.72, 0.97, 6.93], [2.41, 6.89, 0.48], [1.3, 6.35, 8.3], [9.46, 4.69, 6.06], [4.27, 1.69, 6.22], [2.91, 4.79, 2.73], [5.05, 2.64, 3.55], [1.98, 2.28, 7.41], [4.67, 4.65, 6.59], [3.15, 1.5, 9.81], [1.73, 4.12, 5.39], [8.83, 10.18, 6.59], [3.69, 2.69, 1.34], [9.17, 1.89, 8.39], [7.07, 3.46, 5.52], [3.29, 7.09, 4.64], [0.7, 0.72, 5.7], [7.68, 1.07, 3.87], [0.02, 4.01, 8.51], [5.22, 10.91, 3.83], [0.36, 9.27, 5.09], [10.81, 7.52, 10.68], [10.64, 1.28, 2.84], [8.51, 4.09, 3.0], [6.69, 0.49, 9.69]], "Zr": [[7.62, 8.51, 6.07], [4.16, 8.99, 3.99], [6.14, 1.74, 5.12], [9.8, 3.23, 9.93], [8.15, 0.14, 8.21], [5.31, 7.99, 8.76], [1.5, 5.5, 3.99], [9.66, 5.46, 1.98], [6.87, 2.26, 10.85], [2.96, 10.5, 9.93], [1.22, 5.87, 10.23], [10.19, 8.0, 4.07], [4.98, 6.29, 5.6], [7.15, 10.26, 2.99], [4.32, 1.03, 2.22], [10.34, 6.25, 7.29], [4.18, 7.99, 0.84], [2.7, 0.44, 6.76], [7.99, 5.14, 4.75], [0.86, 10.87, 3.79], [4.8, 4.36, 2.43]]}}, "density": {"method": "The volume that VASP's r²SCAN+rVV10 gave after the learned potential's quench.", "known_error": "It was 4% from the measured density (root mean square) in 45 oxide glasses and dense films.", "g_per_cm3": 5.04}, "thermal_conductivity": {"method": "Calculated by the harmonic theory of Allen and Feldman, in r²SCAN+rVV10 without spin, by our plane-wave PAW DFT code. That relaxed the cell's atoms again at its volume, to 0.003 eV/Å, and found its force constants by perturbation theory, at 500 eV and Γ. They were interpolated to 4×4×4 wavevectors, with the long-ranged forces of the Born charges. A mode's diffusivity sums its couplings to the others by the heat flux, and we gave that sum's delta function a Gaussian's standard deviation of 1.1 meV, which is four spacings of the lower half of the modes. The modes have Bose–Einstein statistics, and the structure is frozen at every temperature. Anharmonicity, the long free paths of sound waves, any electrons' heat and a film's interfaces are left out.", "known_error": "It usually reads low, and it failed its check on films. For about 55 bulk oxide glasses at room temperature, it gave a median 0.8 of the measured value, and 0.65 to 1.1 for eight in ten. About a quarter of those were measured as diffusivities, which we multiplied by our own heat capacities. For 19 oxide and nitride films the median was 0.8 too, but that range was 0.5 to 1.6, and it predicted the changes between one laboratory's films no better than assuming none. In–Zn and In–Ga–Zn oxides read 0.45 to 0.75, and no oxide of Hf or Zr could be checked. Other temperatures are nearly unchecked, and the cold values can be much lower still, as Si₃N₄'s was at 100 K.", "at_300_k_w_per_m_k": 0.928, "along_x_y_and_z_at_300_k_w_per_m_k": [0.96, 0.911, 0.911], "by_temperature_w_per_m_k": {"100 K": 0.433, "150 K": 0.627, "200 K": 0.766, "250 K": 0.862, "300 K": 0.928, "400 K": 1.01, "500 K": 1.05, "600 K": 1.08}}, "dielectric_response": {"method": "Perturbation theory in r²SCAN+rVV10 by our DFT code, on a shifted 2×2×2 mesh, with the ions' part from the harmonic modes at Γ. One soft mode can dominate that part in a cell.", "known_error": "These weren't themselves checked against measurements. In 356 oxide cells both constants were a median 2% above those of a method in VASP, whose static constant erred by about 25% against measured oxides. That one was 1.6 to 1.8 times too high for five of nine films with much La or Zr, and only 0.4 to 0.6 of the four highest measured constants, those of Nb₂O₅, SrTa₂O₆, LaLuO₃ and a bismuth borate.", "electronic_dielectric_constant": 4.12, "static_dielectric_constant": 19.0, "mean_born_charges_e": {"La": 4.19, "Mg": 2.1, "O": -2.46, "Zr": 4.97}}, "run_times": ["r²SCAN+rVV10 relaxation, perturbation theory with a field and Allen–Feldman sums in our DFT code (100 atoms): 558 s on 16 vCPUs (AMD EPYC)."]}